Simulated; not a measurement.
{"formula": "Ba3Zn8", "space_group": "Immm", "property": "Bader charges", "method": {"name": "r²SCAN, with Bader's analysis of the density", "program": "our DFT code", "known_error": "In our tests on over 100 crystals, our DFT code's and VASP's mean charges of an element differed by 0.01 e in the median, and by about 0.3 e at most, in perchlorates, where our DFT code's match a calculation with all the electrons."}, "notes": ["Sites are numbered by element in the order of the structure's list, and are given only where an element's atoms differ by 0.05 e or more.", "A Bader charge is not an oxidation state: in a salt it's usually smaller, and in an alloy it also counts how the atoms share the space.", "Our own script averages the atoms' charges, and gives any maximum of the density on a bond between two like atoms of a non-metal or metalloid to those atoms.", "Electrons between the atoms, as in an electride, count as an atom's unless the density has a maximum there."], "values": {"mean_charges_e": {"Ba": 1.18, "Zn": -0.44}, "charges_of_unlike_sites_e": {"Zn1": -0.25, "Zn2": -0.58, "Zn3": -0.53, "Zn4": -0.42}, "mean_basin_volumes_Å3": {"Ba": 28.8, "Zn": 24.0}}, "structure": {"cell": {"a": 4.556, "b": 4.562, "c": 26.802}, "sites": [["Ba", "2a", 0, 0, 0], ["Ba", "4j", 0.5, 0, 0.3479], ["Zn", "4i", 0, 0, 0.2494], ["Zn", "4i", 0, 0, 0.4492], ["Zn", "4j", 0.5, 0, 0.1013], ["Zn", "4j", 0.5, 0, 0.2024]], "relaxed_in": "r²SCAN", "starting_structure": "a calculated one from the Alexandria database"}, "ground_state": {"method": "r²SCAN", "program": "our DFT code", "energy_above_hull_meV_per_atom": 43, "magnetic_order": "none"}, "run_times": {"this_property": ["Our DFT code, r²SCAN single point with Bader charges (11 atoms, 324 k-points): 56 s on 4 vCPUs (AMD EPYC)."]}}